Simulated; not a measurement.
{"fragment": "Zn(C2H5)2", "formula": "ZnC4H10", "face": "Cu(111)", "about": "Part of a network of reactions for the thermal atomic layer deposition of Cu on itself. The slab was cut from the crystal at rev-vdW-DF2's lattice (a = 3.608 Å), and is 6.2 Å thick, with its lowest 50% of atoms held. In rev-vdW-DF2's tests of this slab with Cl, CO and an adatom, a finer k-mesh than the energies' moved an energy of adsorption by up to 0.02 eV (1.4%), a wider cell (where the site was the same) by 0.03 eV (2.2%), and more held layers by 0.04 eV (3.0%), where the percentages are of those energies' mean size.", "method": "Plane-wave PAW DFT. rev-vdW-DF2 made the structures and vibrations, from starts that learned potentials proposed, and r²SCAN+rVV10, optB88-vdW and RPBE are single points on those structures. optB88-vdW is close kin to rev-vdW-DF2, so their agreement shows little, and RPBE has no dispersion, so it binds large fragments too weakly. A star marks what is adsorbed. Each fragment is alone in its cell on a clean face, where a film that grows is crowded and rough. Energies are electronic, with no zero-point energy unless they say so. The slab is Cu64, with its lowest 32 atoms held, in a cell of 0.90 nm² by 25 Å, with a dipole correction. Its k-mesh is 2×2 shifted for structures and 4×4 shifted for energies, which are extrapolated from a Gaussian smearing of 0.2 eV. Each energy had a search for lower electronic states. rev-vdW-DF2's also tested for a magnet, and the other methods have spin only where it found one. Free molecules and solids were relaxed in rev-vdW-DF2 too, in cells and meshes of their own, and each method has one cutoff for them and the slab. Atoms count as bonded within 1.22 times the sum of their covalent radii plus 0.1 Å, and hollows of different stacking aren't told apart. Wavenumbers are with the slab held still, so by the reduced mass the stretch of a bond to one of its atoms is too low, by up to about half where that atom is much the lighter.", "search": "The learned potential PET-MAD relaxed 112 starts, which were made by bringing the free molecule down onto the face, and as that could put its centre on the slab, 72 more that were docked. It then tried 96 changes to the lowest. Another learned potential relaxed 144 more starts. DFT relaxed 5 of the proposed structures.", "known_errors": ["Against 9 binding energies of H, O and small molecules on Ru, Rh and Ir, derived from measurements, the mean absolute error was 0.33 eV (29% of the mean size) in rev-vdW-DF2, 0.49 (43%) in r²SCAN+rVV10, 0.33 (29%) in optB88-vdW and 0.29 (25%) in RPBE. In rev-vdW-DF2, all of them were too strong. RPBE's error is mostly that of NH₃ and two alkanes, which it binds too weakly or not at all. In rev-vdW-DF2, 7 differences between them of over 0.2 eV (0.61 on average) were 25% off, and 100% had the right sign. So rev-vdW-DF2 missed our pass mark (0.2 eV and 25%, with differences under 50% off and 85% right in sign). Trends between faces are barely tested. No measured case had a halogen, a precursor or a large ligand, or was on Mo or a compound.", "In all 26 whole reactions that were checked against tabulated enthalpies (of metal halides, carbonyls and RuO₄), all four methods put the way from the gaseous precursor to the film too far uphill, by a mean 1.6 to 1.9 eV a molecule (47% to 57% of the mean size). Their spread doesn't show this error, and how it's shared among the steps is unknown.", "A random 75 early fragments were searched again, about three times as hard and from another seed. In rev-vdW-DF2 that found a state over 0.1 eV lower (3% of a mean formation energy) in 6 of them, by at most 0.8 eV. The larger ones among them had had about 50 to 65 starts on PET-MAD, where later ones have 112."], "first_starts_that_became_something_else_on_PET-MAD": {"Zn(C2H5)* + C2H5*": 14}, "run_times": ["a search for a fragment's poses with the learned potential PET-MAD (79 atoms): 1,924 s on 16 vCPUs (Intel Xeon).", "relaxations with a learned potential, and not DFT (79 atoms): 26 s on one shared H100.", "rev-vdW-DF2 relaxation of a slab, 6 runs (64 to 79 atoms): 33 to 474 s each on 16 vCPUs (AMD EPYC, Intel Xeon).", "rev-vdW-DF2 single point on a slab, with a search for lower electronic states, 2 runs (64 atoms): 22 to 346 s each on 16 vCPUs (AMD EPYC).", "r²SCAN+rVV10 single point on a slab, with a search for lower electronic states (64 atoms): 210 s on 16 vCPUs (AMD EPYC).", "optB88-vdW single point on a slab, with a search for lower electronic states (64 atoms): 73 s on 16 vCPUs (Intel Xeon).", "RPBE single point on a slab, with a search for lower electronic states (64 atoms): 50 s on 16 vCPUs (AMD EPYC)."]}